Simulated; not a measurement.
{"formula": "CoRh", "space_group": "Pmma", "property": "relaxed structure and formation energy", "method": {"name": "r²SCAN", "program": "dft", "known_error": "On magnetic metals in our tests, it missed measured formation enthalpies by 0.08 eV per atom and volumes by 2% on average. Its competing phases and elements may have used any of our builds. Put on one zero, their energies agreed within 0.13 meV per atom in nine of ten, but about one magnetic run in fifty ended in another state."}, "notes": ["A learned potential took the relaxation's first steps, and DFT finished it. No distortion of lower symmetry was looked for, except any that an order of spins or orbitals brings, so the crystal may be unstable against one.", "The hull is built from a list of measured and predicted phases of these elements, in the same method. Most of those were relaxed by a learned potential and then loosely by DFT, which in a few left the potential's cell as it was.", "In our tests the cohesive energies of 22 transition metals missed by 0.4 eV per atom on average, and a compound carries its elements' errors in proportion.", "The states at the Fermi level are averaged over about 0.1 eV.", "The formation energy is relative to ferromagnetic fcc Co (lower in r²SCAN than its usual form) and fcc Rh.", "r²SCAN puts the magnetic metals Cr, Fe and Co too low in energy beside many of their compounds, so one that has been made can seem unstable, most of all where that element is among its competing phases. In our tests, the formation energies of CoSb, Co₂P, Zr₂Co, HfCo₂, FeGe, FeSi and Cr₃Si lay about 0.1 to 0.2 eV per atom above measured ones, but those of Pt's alloys with Cr or Fe (CrPt₃, FePt, FePt₃ and Fe₃Pt) lay about as far below.", "The calculation leaves out spin–orbit coupling, which is strong on Rh, and can change or remove the moments, and with them the order and any gap.", "r²SCAN can give a metal moments that are too large, or that the real one lacks, and can choose the wrong order."], "structure": {"cell": {"a": 4.187, "b": 2.677, "c": 4.486}, "sites": [["Co", "2e", 0.25, 0, 0.1672], ["Rh", "2f", 0.25, 0.5, 0.6835]], "relaxed_in": "r²SCAN", "before_relaxation": {"source": "a calculated one from the Open Quantum Materials Database", "space_group": "Pmma", "cell": {"a": 4.204, "b": 2.669, "c": 4.496}, "sites": [["Co", "2e", 0.25, 0, 0.164], ["Rh", "2f", 0.25, 0.5, 0.6776]]}}, "values": {"formation_energy_eV_per_atom": 0.005, "energy_above_hull_meV_per_atom": 32, "cohesive_energy_eV_per_atom": 5.08, "band_gap_eV": 0.0, "states_at_fermi_level_per_eV_per_atom": 0.75, "unenhanced_sommerfeld_coefficient_mJ_per_K2_per_mol_of_atoms": 1.77, "density_g_per_cm3": 10.69, "volume_Å3_per_atom": 12.57, "magnetic_order": "ferromagnetic", "kind_of_order_is_decided_in_this_method": true, "net_moment_μB_per_formula_unit": 2.93, "dimensions_of_bonding": 3, "is_polar": false, "nearest_neighbours_Å": {"Co–Rh": 2.55}, "neighbours": {"Co": "8 Rh (2 at 2.55, 4 at 2.57 and 2 at 2.67 Å) and 4 Co (2 at 2.58 and 2 at 2.68 Å) [anticuboctahedron]", "Rh": "8 Co (2 at 2.55, 4 at 2.57 and 2 at 2.67 Å) and 4 Rh (2 at 2.66 and 2 at 2.68 Å) [anticuboctahedron]"}, "lowest_mixture_of_other_formulas": [{"formula": "Co7Rh6", "space_group": "R-3m", "share_of_atoms": 0.929, "formation_energy_eV_per_atom": -0.029, "structure_is_from": "our own calculations"}, {"formula": "Rh", "share_of_atoms": 0.071}], "energy_above_that_mixture_meV_per_atom": 32}, "notes_on_the_results": {"notes": ["Another structure of this formula, one built by analogy with a form of FeRh, in space group Pm-3m, lies 11 meV per atom below the crystal. That structure has a formation energy of −0.006 eV per atom and 12.9 Å³ per atom, and is listed with 2 atoms in its primitive cell. On its own mesh of k-points, that structure's gap is zero in r²SCAN."]}, "run_times": {"relaxation_and_ground_state": ["The learned potential PET-OMat, first guess at the structure, which DFT may not use (4 atoms): 8 s on 4 vCPUs (AMD EPYC).", "r²SCAN single point, 18 runs: from 8 s (4 atoms, 200 k-points, spin-polarised) to 37 s (8 atoms, 448 k-points, spin-polarised, light settings) on 4 vCPUs (Intel Xeon), summing to 5.7 min.", "r²SCAN single point, 11 runs (8 atoms, spin-polarised): from 7 s (450 k-points, light settings) to 21 s (2,160 k-points) on 16 vCPUs (Intel Xeon), summing to 2.7 min.", "r²SCAN relaxation, 5 runs (spin-polarised): from 9 s (4 atoms, 756 k-points, 6 steps) to 25 s (4 atoms, 4,114 k-points, 6 steps) on 16 vCPUs, summing to 82 s.", "r²SCAN single point with band energies (4 atoms, 4,320 k-points, bands at 650 k-points, spin-polarised): 35 s on 16 vCPUs (Intel Xeon).", "Together these used 98 vCPU-minutes."]}}